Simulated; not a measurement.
{"formula": "SrP2O6", "space_group": "C2/c", "property": "relaxed structure and formation energy", "method": {"name": "r²SCAN", "program": "dft", "known_error": "On oxides and halides in our tests, it missed measured formation enthalpies by 0.07 eV per atom and volumes by 1% on average. Its competing phases and elements may have used any of our builds. Put on one zero, their energies agreed within 0.13 meV per atom in nine of ten, but about one magnetic run in fifty ended in another state."}, "notes": ["A learned potential took the relaxation's first steps, and DFT finished it. No distortion of lower symmetry was looked for, except any that an order of spins or orbitals brings, so the crystal may be unstable against one.", "The hull is built from a list of measured and predicted phases of these elements, in the same method. Most of those were relaxed by a learned potential and then loosely by DFT, which in a few left the potential's cell as it was.", "A label such as O1 counts that element's sites, in the structure's order.", "The formation energy is relative to fcc Sr (ferromagnetic in r²SCAN, unlike the real metal; the moments lower that metal by about 8 meV per Sr atom), black P (measured enthalpies usually start from red P or else from white P, which lies higher) and O₂ molecules.", "The gap in r²SCAN is typically 20 to 30% too narrow, by our tests."], "caution": "Some of these results are doubtful; see the notes after them.", "structure": {"cell": {"a": 10.618, "b": 10.648, "c": 4.601, "beta": 97.13}, "sites": [["Sr", "4e", 0, 0.1413, 0.25], ["P", "8f", 0.2277, 0.4177, 0.1731], ["O", "8f", 0.1293, 0.0847, 0.7742], ["O", "8f", 0.1555, 0.3047, 0.2335], ["O", "8f", 0.1819, 0.4619, 0.846]], "relaxed_in": "r²SCAN", "before_relaxation": {"source": "a calculated one from the Alexandria database", "space_group": "C2/c", "cell": {"a": 10.644, "b": 10.854, "c": 4.669, "beta": 97.23}, "sites": [["Sr", "4e", 0, 0.1423, 0.25], ["P", "8f", 0.2254, 0.4186, 0.1792], ["O", "8f", 0.1306, 0.0836, 0.7693], ["O", "8f", 0.153, 0.3061, 0.2344], ["O", "8f", 0.1785, 0.4638, 0.8552]]}}, "values": {"formation_energy_eV_per_atom": -2.714, "energy_above_hull_meV_per_atom": 22, "cohesive_energy_eV_per_atom": 5.56, "band_gap_eV": 6.45, "gap_is_direct": true, "least_direct_gap_eV": 6.45, "density_g_per_cm3": 3.16, "volume_Å3_per_atom": 14.34, "magnetic_order": "none", "dimensions_of_bonding": 3, "is_polar": false, "nearest_neighbours_Å": {"P–O": 1.47, "Sr–O": 2.41}, "neighbours": {"Sr": "8 O at 2.41 to 2.79 Å [distorted SrO₈ cube]", "P": "4 O at 1.47 to 1.62 Å", "O1": "1 P at 1.51 Å and 3 Sr (1 at 2.69, 1 at 2.77 and 1 at 2.79 Å)", "O2": "1 P at 1.47 Å and 1 Sr at 2.41 Å", "O3": "2 P at 1.59 and 1.62 Å (129° apart)"}, "shortest_distances_of_other_pairs_Å": {"Sr–Sr": 3.79}, "lowest_mixture_of_other_formulas": [{"formula": "Sr2P6O17", "space_group": "P2_1", "share_of_atoms": 0.556, "formation_energy_eV_per_atom": -2.573, "structure_is_from": "the Materials Project"}, {"formula": "Sr3P4O13", "space_group": "P-1", "share_of_atoms": 0.444, "formation_energy_eV_per_atom": -2.894, "structure_is_from": "the Materials Project"}], "energy_above_that_mixture_meV_per_atom": 2}, "measured": ["Measured on Sr(PO3)2 (amorphous): density 3.15 g/cm³ (melt-quenched glass).", "Measured on Sr(PO3)2 (amorphous): density 3.2 g/cm³.", "Measured on Sr(PO3)2 (amorphous): density 3.2 g/cm³ (metaphosphate glass).", "Measured on Sr(PO3)2 (phase not stated): formation enthalpy -587.5 kcal/mol (derived from vapour pressure data, Knudsen effusion).", "Measured on Sr(PO3)2 (phase not stated): formation enthalpy -587.5 kcal/mol, or -2.831 eV/atom (derived from vapour pressure data, Knudsen effusion).", "Measured on Sr(PO3)2 (amorphous): optical gap 6.8 eV (metaphosphate glass, thin sample, edge at 180 nm, VUV transmission edge).", "Measured on Sr(PO3)2 (amorphous): optical gap 6.8 eV (VUV transmission edge).", "Measured on SrP2O6 (P21/c): volume 13.76 Å³/atom (diffraction)."], "notes_on_the_results": {"notes": ["Through its 8 O, Sr shares faces with 2 Sr, edges with 2 Sr, and corners with 8 P. Through its 4 O, P shares corners with 4 Sr and 2 P (P–O–P 129°).", "The crystal lies 22 meV per atom above another structure of this formula, a measured one (COD 8104077) in space group P2_1/c. That structure has a formation energy of −2.736 eV per atom and 13.9 Å³ per atom, and is listed with 72 atoms in its primitive cell. On its own mesh of k-points, that structure's gap is 6.3 eV in r²SCAN.", "No moments survive from a start with parallel spins.", "The band gap is direct, at Γ."]}, "run_times": {"relaxation_and_ground_state": ["The learned potential PET-MAD, first guess at the structure, which DFT may not use (18 atoms): 11 s on 4 vCPUs (AMD EPYC).", "r²SCAN single point (18 atoms, 36 k-points, spin-polarised): 17 s on 4 vCPUs (AMD EPYC).", "r²SCAN single point (18 atoms, 168 k-points): 4 s on 16 vCPUs (AMD EPYC).", "r²SCAN relaxation (18 atoms, 36 k-points, 7 steps): 9 s on 16 vCPUs (AMD EPYC).", "r²SCAN single point with band energies (18 atoms, 36 k-points, bands at 93 k-points): 15 s on 16 vCPUs (AMD EPYC).", "r²SCAN single point with band energies (18 atoms, 36 k-points, bands at 5 k-points): 11 s on 4 vCPUs (AMD EPYC).", "Together these used 10 vCPU-minutes."]}}